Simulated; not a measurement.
{"material": "Ni(111) on Na₂O(110) (antifluorite structure)", "family": "metal films on oxides and halides", "design": {"metal": "Ni(111)", "substrate": "Na2O(110)"}, "interface": "Ni(111) on Na₂O(110) (antifluorite structure)", "metal_structure": "fcc", "model": "A clean film on a clean face, at 0 K. It is strained to a common cell with at least six of its atoms to a layer, and never to a smaller one or a multiple of that, even where the two lattices match, so it usually meets the face at many different sites. The work of adhesion is the work to part them, or twice the metal's surface energy if that is less. The contact angle follows from it by the Young–Dupré equation.", "method": "r²SCAN+rVV10 with PAW at 450 eV, in the DFT code. The learned potential PET-MAD searched for the face's reconstruction and the film's placing, and DFT relaxed the lowest that it found, with the ceramic's lower half held and the film's outer layers rigid. There is no dipole correction. Each material's crystal and surface energy, and an insulator's band edges, were calculated once beforehand, and aren't among this design's timed runs.", "check_against_measurements": {"summary": "The work of adhesion was compared with published wetting, mostly read at second hand (Harding 1970, Ogino 1973, Li 1992, Gladkikh 2015, and others). Nearly all is of liquid drops, whose works were divided by 0.78, the median ratio of the liquids' measured tensions to the calculated surface energies. On 46 pairs, changes were 0.73 J/m² off, against 0.84 for predicting none, but changes of substrate alone were no better than predicting none, and Fe, Co and Ni on silica came out about 1 J/m² too low. So the least change is supported only for a change of metal. A single contact angle, fitted to all pairs, does better, at 0.60. Pairs that reacted in the laboratory were left out, though some are allowed here, such as Ti on MgO. The angle was not scored, and the height and the barrier are unchecked. Three pairs that were found later, on Y₂O₃ and BaTiO₃, were missed by 0.4 to 0.6 J/m², and leave those figures nearly as they are. Only 16 of the listed crystals were compared, so the rest are unchecked, as are films of Sb, Bi and compounds.", "properties": {"work of adhesion": {"bar": "missed, with an error in a change of 0.73 J/m² where at most 0.45 was allowed, and 73% of signs right where 80% were needed", "least_change_taken_as_resolved": "0.8 J/m²"}}, "failed": {"a work of adhesion's change between two substrates": "an error in a change of 0.68 J/m², against a bar of 0.45 and 0.60 for predicting no change"}}, "warnings": ["A barrier below about 1 eV may be no barrier at all, since r²SCAN's Fermi level stops near its own conduction edge, which lies up to 0.8 eV below HSE06's.", "The pair was screened for reactions by a potential with no spin, which can miss this metal's."], "work_of_adhesion_J_per_m2": 1.23, "work_to_part_J_per_m2": 1.23, "work_to_part_before_sides_relax_J_per_m2": 1.93, "work_to_part_by_PET_MAD_J_per_m2": 1.1, "given_back_as_sides_relax_J_per_m2": {"film": 0.54, "ceramic": 0.15}, "contact_angle_degrees": 120, "metal_surface_energy_J_per_m2": 2.47, "ceramic_surface_energy_mean_of_both_faces_J_per_m2": 0.77, "first_layer_above_highest_ceramic_atom_angstrom": 2.32, "first_layer_to_nearest_ceramic_atom": {"Ni–Na": {"least_angstrom": 2.57, "mean_angstrom": 2.78, "film_atoms": 16, "film_atoms_near_the_least": 13, "near_means_within_angstrom": 0.35}, "Ni–O": {"least_angstrom": 1.97, "mean_angstrom": 3.02, "film_atoms": 16, "film_atoms_near_the_least": 4, "near_means_within_angstrom": 0.35}}, "in_the_top_angstrom_of_a_cell_of_the_bare_face": "2 Na and 1 O", "area_angstrom2": 84.9, "film_principal_strains": [0.0376, -0.0174], "angle_as_laid_between_film_shortest_in_plane_bond_and_face_shortest_repeat_degrees": 15.8, "k_mesh": [4, 2, 1], "electron_barrier_with_HSE06_edges_eV": 0.95, "ceramic_HSE06_gap_on_its_mesh_eV": 3.55, "barrier_range_over_the_middle_atoms_eV": 0.21, "barrier_definition": "The bulk's HSE06 conduction edge, lined up on the electrostatic potential at the slab's middle atoms, less the slab's r²SCAN+rVV10 Fermi level. The range is the span of those atoms' line-ups. That span is between single sites of a thin, relaxed slab, and isn't the mean's error. In 173 test designs the innermost atoms alone moved the mean by at most about 0.25 eV.", "bulk_HSE06_and_r2SCAN_edges_seconds_on_16_CPUs": 11, "crystals": ["Na₂O is indexed in Fm-3m, with a = 5.478 Å, as DFT relaxed it. It started from the Crystallography Open Database's entry 1010876, which PET-MAD relaxed first."], "structure_relaxed_by_PET_MAD": {"cell_angstrom": [[3.873, 5.478, 0.0], [-11.62, 5.478, 0.0], [0.0, 0.0, 27.14]], "elements": ["Na", "Na", "Na", "Na", "Na", "Na", "Na", "Na", "O", "O", "O", "O", "Na", "Na", "Na", "Na", "O", "O", "O", "O", "Na", "Na", "Na", "Na", "Na", "Na", "Na", "Na", "Na", "Na", "Na", "Na", "O", "O", "O", "O", "Na", "Na", "Na", "Na", "Na", "Na", "Na", "Na", "O", "O", "O", "O", "Na", "Na", "Na", "Na", "Na", "Na", "Na", "Na", "O", "O", "O", "O", "Ni", "Ni", "Ni", "Ni", "Ni", "Ni", "Ni", "Ni", "Ni", "Ni", "Ni", "Ni", "Ni", "Ni", "Ni", "Ni", "Ni", "Ni", "Ni", "Ni", "Ni", "Ni", "Ni", "Ni", "Ni", "Ni", "Ni", "Ni", "Ni", "Ni", "Ni", "Ni", "Ni", "Ni", "Ni", "Ni", "Ni", "Ni", "Ni", "Ni", "Ni", "Ni", "Ni", "Ni", "Ni", "Ni", "Ni", "Ni", "Ni", "Ni", "Ni", "Ni", "Ni", "Ni", "Ni", "Ni", "Ni", "Ni", "Ni", "Ni", "Ni", "Ni", "Ni", "Ni"], "positions_angstrom": [[-5.808, 9.682, 5.503], [-5.808, 4.205, 5.503], [1.939, 4.205, 5.503], [-1.935, 4.205, 5.503], [-5.811, 6.732, 5.5], [-1.938, 6.732, 5.5], [-9.685, 6.732, 5.5], [-1.938, 1.254, 5.5], [-7.747, 5.47, 5.656], [-3.873, 5.47, 5.656], [-7.747, 10.947, 5.656], [0.0, 5.47, 5.656], [-7.747, 6.842, 7.475], [-3.874, 6.842, 7.475], [-0.0, 1.364, 7.475], [-0.0, 6.842, 7.475], [-5.812, 8.212, 7.404], [-1.938, 8.212, 7.404], [-9.685, 8.212, 7.404], [-1.938, 2.734, 7.404], [-7.744, 9.575, 7.477], [-7.744, 4.097, 7.477], [0.003, 4.097, 7.477], [-3.871, 4.097, 7.477], [-5.81, 9.586, 9.41], [-5.81, 4.108, 9.41], [1.937, 4.108, 9.41], [-1.937, 4.108, 9.41], [-5.81, 6.847, 9.41], [-1.937, 6.847, 9.41], [-9.684, 6.847, 9.41], [-1.937, 1.37, 9.41], [-7.747, 5.478, 9.41], [-3.873, 5.478, 9.41], [0.0, 0.0, 9.41], [0.0, 5.478, 9.41], [-7.729, 6.877, 11.263], [-3.889, 6.869, 11.326], [0.019, 1.421, 11.362], [-0.024, 6.81, 11.345], [-7.724, 9.627, 11.346], [-7.731, 4.083, 11.326], [-0.022, 4.058, 11.372], [-3.893, 4.08, 11.269], [-5.82, 8.248, 11.343], [-1.927, 8.18, 11.344], [1.985, 2.766, 11.375], [-1.985, 2.71, 11.375], [-5.768, 9.605, 13.307], [-5.733, 4.064, 13.203], [1.986, 4.136, 13.332], [-2.113, 4.077, 13.271], [-5.885, 6.866, 13.19], [-1.985, 6.809, 13.302], [-9.506, 6.856, 13.26], [-1.983, 1.323, 13.326], [-7.615, 5.376, 13.28], [-4.002, 5.561, 13.292], [-7.632, 11.119, 13.299], [-0.121, 5.309, 13.325], [-9.689, 10.952, 15.814], [-6.588, 14.004, 15.746], [-7.439, 11.476, 15.164], [-11.377, 12.758, 15.725], [-11.948, 10.431, 15.183], [-8.921, 13.372, 15.751], [-13.742, 12.01, 15.849], [-10.596, 15.063, 15.817], [-15.517, 13.697, 15.667], [-12.121, 16.738, 15.173], [-13.114, 14.458, 15.788], [-17.24, 15.424, 15.852], [-17.891, 12.998, 15.758], [-14.993, 16.137, 15.164], [-19.635, 14.648, 15.731], [-16.498, 17.819, 15.807], [-8.669, 11.931, 17.666], [-9.43, 9.502, 17.698], [-6.322, 12.568, 17.645], [-10.368, 13.626, 17.704], [-11.154, 11.232, 17.629], [-7.967, 14.361, 17.662], [-12.8, 12.995, 17.721], [-13.506, 10.57, 17.699], [-14.544, 14.657, 17.645], [-15.29, 12.233, 17.618], [-12.065, 15.37, 17.678], [-16.17, 16.382, 17.694], [-16.928, 13.963, 17.704], [-13.787, 16.972, 17.527], [-18.652, 15.698, 17.683], [-19.325, 13.282, 17.708], [-7.683, 12.904, 19.639], [-8.41, 10.508, 19.639], [-9.136, 8.111, 19.639], [-9.378, 14.616, 19.639], [-10.104, 12.22, 19.639], [-10.83, 9.823, 19.639], [-11.799, 13.932, 19.639], [-12.525, 11.535, 19.639], [-13.493, 15.643, 19.639], [-14.22, 13.247, 19.639], [-14.946, 10.85, 19.639], [-15.188, 17.355, 19.639], [-15.914, 14.959, 19.639], [-16.641, 12.562, 19.639], [-17.609, 16.67, 19.639], [-18.335, 14.274, 19.639], [-9.781, 10.85, 21.64], [-6.634, 13.932, 21.64], [-7.36, 11.535, 21.64], [-11.476, 12.562, 21.64], [-12.202, 10.166, 21.64], [-9.055, 13.247, 21.64], [-13.897, 11.877, 21.64], [-10.75, 14.959, 21.64], [-15.592, 13.589, 21.64], [-12.444, 16.671, 21.64], [-13.171, 14.274, 21.64], [-17.286, 15.301, 21.64], [-18.012, 12.904, 21.64], [-14.865, 15.986, 21.64], [-19.707, 14.616, 21.64], [-16.56, 17.698, 21.64]]}, "structure_relaxed_by_DFT": {"cell_angstrom": [[3.873, 5.478, 0.0], [-11.62, 5.478, 0.0], [0.0, 0.0, 27.14]], "elements": ["Na", "Na", "Na", "Na", "Na", "Na", "Na", "Na", "O", "O", "O", "O", "Na", "Na", "Na", "Na", "O", "O", "O", "O", "Na", "Na", "Na", "Na", "Na", "Na", "Na", "Na", "Na", "Na", "Na", "Na", "O", "O", "O", "O", "Na", "Na", "Na", "Na", "Na", "Na", "Na", "Na", "O", "O", "O", "O", "Na", "Na", "Na", "Na", "Na", "Na", "Na", "Na", "O", "O", "O", "O", "Ni", "Ni", "Ni", "Ni", "Ni", "Ni", "Ni", "Ni", "Ni", "Ni", "Ni", "Ni", "Ni", "Ni", "Ni", "Ni", "Ni", "Ni", "Ni", "Ni", "Ni", "Ni", "Ni", "Ni", "Ni", "Ni", "Ni", "Ni", "Ni", "Ni", "Ni", "Ni", "Ni", "Ni", "Ni", "Ni", "Ni", "Ni", "Ni", "Ni", "Ni", "Ni", "Ni", "Ni", "Ni", "Ni", "Ni", "Ni", "Ni", "Ni", "Ni", "Ni", "Ni", "Ni", "Ni", "Ni", "Ni", "Ni", "Ni", "Ni", "Ni", "Ni", "Ni", "Ni"], "positions_angstrom": [[-5.808, 9.682, 5.503], [-5.808, 4.205, 5.503], [1.939, 4.205, 5.503], [-1.935, 4.205, 5.503], [-5.811, 6.732, 5.5], [-1.938, 6.732, 5.5], [-9.685, 6.732, 5.5], [-1.938, 1.254, 5.5], [-7.747, 5.47, 5.656], [-3.873, 5.47, 5.656], [-7.747, 10.947, 5.656], [0.0, 5.47, 5.656], [-7.747, 6.842, 7.475], [-3.874, 6.842, 7.475], [-0.0, 1.364, 7.475], [-0.0, 6.842, 7.475], [-5.812, 8.212, 7.404], [-1.938, 8.212, 7.404], [-9.685, 8.212, 7.404], [-1.938, 2.734, 7.404], [-7.744, 9.575, 7.477], [-7.744, 4.097, 7.477], [0.003, 4.097, 7.477], [-3.871, 4.097, 7.477], [-5.81, 9.586, 9.41], [-5.81, 4.108, 9.41], [1.937, 4.108, 9.41], [-1.937, 4.108, 9.41], [-5.81, 6.847, 9.41], [-1.937, 6.847, 9.41], [-9.684, 6.847, 9.41], [-1.937, 1.37, 9.41], [-7.747, 5.478, 9.41], [-3.873, 5.478, 9.41], [0.0, 0.0, 9.41], [0.0, 5.478, 9.41], [-7.726, 6.864, 11.285], [-3.892, 6.872, 11.34], [0.014, 1.42, 11.377], [-0.026, 6.807, 11.357], [-7.725, 9.624, 11.357], [-7.733, 4.083, 11.335], [-0.02, 4.056, 11.377], [-3.899, 4.091, 11.284], [-5.82, 8.247, 11.333], [-1.93, 8.185, 11.333], [1.981, 2.762, 11.361], [-1.988, 2.715, 11.362], [-5.763, 9.623, 13.295], [-5.738, 4.076, 13.199], [1.98, 4.146, 13.322], [-2.122, 4.105, 13.25], [-5.889, 6.879, 13.203], [-1.991, 6.811, 13.299], [-9.51, 6.851, 13.252], [-1.99, 1.331, 13.328], [-7.623, 5.393, 13.258], [-4.004, 5.566, 13.277], [-7.639, 11.096, 13.285], [-0.12, 5.336, 13.286], [-9.692, 10.937, 15.827], [-6.579, 14.005, 15.768], [-7.411, 11.501, 15.196], [-11.383, 12.722, 15.765], [-11.98, 10.386, 15.199], [-8.928, 13.366, 15.779], [-13.752, 11.998, 15.852], [-10.61, 15.052, 15.816], [-15.521, 13.688, 15.711], [-12.176, 16.741, 15.223], [-13.099, 14.421, 15.789], [-17.235, 15.401, 15.848], [-17.906, 12.988, 15.78], [-14.951, 16.103, 15.212], [-19.629, 14.659, 15.761], [-16.491, 17.811, 15.808], [-8.66, 11.933, 17.693], [-9.417, 9.517, 17.73], [-6.298, 12.574, 17.674], [-10.357, 13.639, 17.731], [-11.13, 11.235, 17.677], [-7.95, 14.355, 17.696], [-12.789, 12.978, 17.752], [-13.504, 10.568, 17.714], [-14.51, 14.676, 17.672], [-15.259, 12.238, 17.659], [-12.07, 15.365, 17.702], [-16.169, 16.381, 17.703], [-16.904, 13.972, 17.733], [-13.767, 17.011, 17.596], [-18.636, 15.697, 17.701], [-19.322, 13.283, 17.74], [-7.661, 12.916, 19.686], [-8.387, 10.52, 19.686], [-9.114, 8.123, 19.686], [-9.356, 14.628, 19.686], [-10.082, 12.232, 19.686], [-10.808, 9.835, 19.686], [-11.776, 13.944, 19.686], [-12.503, 11.547, 19.686], [-13.471, 15.655, 19.686], [-14.197, 13.259, 19.686], [-14.924, 10.862, 19.686], [-15.166, 17.367, 19.686], [-15.892, 14.971, 19.686], [-16.618, 12.574, 19.686], [-17.587, 16.682, 19.686], [-18.313, 14.286, 19.686], [-9.759, 10.862, 21.687], [-6.612, 13.944, 21.687], [-7.338, 11.547, 21.687], [-11.454, 12.574, 21.687], [-12.18, 10.178, 21.687], [-9.033, 13.259, 21.687], [-13.875, 11.889, 21.687], [-10.727, 14.971, 21.687], [-15.569, 13.601, 21.687], [-12.422, 16.682, 21.687], [-13.148, 14.286, 21.687], [-17.264, 15.313, 21.687], [-17.99, 12.916, 21.687], [-14.843, 15.998, 21.687], [-19.685, 14.628, 21.687], [-16.538, 17.71, 21.687]]}, "run_times": ["search of a film's placings with PET-MAD (124 atoms): 113 s on 16 vCPUs (AMD EPYC).", "r²SCAN+rVV10 relaxation of a slab (124 atoms): 846 s on 60 vCPUs (Intel Xeon).", "r²SCAN+rVV10 relaxation of a slab, 4 runs (60 to 64 atoms): 25 to 1,703 s each on 16 vCPUs (AMD EPYC).", "r²SCAN+rVV10 levels of a slab (124 atoms): 343 s on 60 vCPUs (Intel Xeon)."]}